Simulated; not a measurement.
{"formula": "AuCrSnS3", "space_group": "Cmcm", "property": "magnetic ground state among collinear orders", "method": {"name": "r²SCAN", "program": "dft", "known_error": "On insulators without a U in our tests, it told rightly whether a magnet has a net moment or is an antiferromagnet in 124 of 135, missed measured ordered moments by 0.4 μB on average, and gave an order to 9 of 22 that really have none. Its competing phases and elements may have used any of our builds. Put on one zero, their energies agreed within 0.13 meV per atom in nine of ten, but about one magnetic run in fifty ended in another state."}, "notes": ["The moments are spins alone, and a site's is that within a sphere whose radius is about 0.4 of its atom's shortest bond.", "A label such as S2 counts that element's sites, in the structure's order.", "The values with spin–orbit coupling rest on a further run, with no atom moved and the spins started along c. All the others leave it out."], "caution": "Some of these results are doubtful; see the notes after them.", "values": {"magnetic_order": "antiferromagnetic", "kind_of_order_is_decided_in_this_method": true, "net_moment_μB_per_formula_unit": 0.0, "site_moments_μB": {"Cr": [2.78, -2.78], "S2": [0.05, -0.05]}, "with_spin_orbit": {"sizes_of_spin_moments_μB": {"Cr": 2.78}}, "without_it_on_the_same_k_points": {"sizes_of_spin_moments_μB": {"Cr": 2.78}}, "list_of_orders": [{"order": "the ground state's order (spins opposed in none of the Cr–Cr pairs at 3.63 Å, all at 4.84 Å, none at 7.27 Å and all at 7.31 Å)", "energy_meV_per_magnetic_atom": -7.2}, {"order": "spins opposed in none of the Cr–Cr pairs at 3.63 Å, none at 4.84 Å, none at 7.27 Å and all at 7.31 Å", "energy_meV_per_magnetic_atom": -4.7}, {"order": "spins opposed in none of the Cr–Cr pairs at 3.63 Å, half at 4.84 Å, none at 7.27 Å and all at 7.31 Å", "energy_meV_per_magnetic_atom": -3.9}, {"order": "spins opposed in none of the Cr–Cr pairs at 3.63 Å, all at 4.84 Å, none at 7.27 Å and none at 7.31 Å", "energy_meV_per_magnetic_atom": -3.7}, {"order": "parallel spins", "energy_meV_per_magnetic_atom": 0}]}, "structure": {"cell": {"a": 3.634, "b": 14.155, "c": 9.679}, "sites": [["Au", "4c", 0, 0.3336, 0.25], ["Cr", "4a", 0, 0, 0], ["Sn", "4c", 0, 0.6766, 0.25], ["S", "4c", 0, 0.043, 0.25], ["S", "8f", 0, 0.3865, 0.02]], "relaxed_in": "r²SCAN", "starting_structure": "a calculated one from the Open Quantum Materials Database"}, "ground_state": {"method": "r²SCAN", "program": "dft", "energy_above_hull_meV_per_atom": 78}, "notes_on_the_results": {"notes": ["By their coarse meshes of k-points, the list's energies can be several meV off.", "Spins are parallel out to 3.63 Å, and opposed in all of the Cr–Cr pairs at 4.84 Å and in all at 6.05 Å. The spins form alternating (011) layers, 4.0 Å apart. The pairs that S bridges at over 140° are Cr–S–Cr at 4.84 Å (152°), all opposed.", "This is the lowest state found from 12 collinear starts. The list's distances and energies, per Cr, are from rougher runs with fewer k-points, on the structure relaxed from parallel spins. With the full k-points, and relaxed only where that promised a gain, this state lies 7.3 meV per Cr below parallel spins. Relaxing this order promised next to no gain, so its structure is the one to which the parallel start relaxed. The list leaves out further states, from −0.3 up. In the list, the states at −4.7 and 0 are metals.", "Without a U, the gap in r²SCAN of a compound with moments on an open d shell can be several times too narrow."]}}